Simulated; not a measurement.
{"formula": "IrPSe", "space_group": "P2_1/c", "property": "effective masses", "method": {"name": "r²SCAN without spin–orbit coupling or phonons, as the bare bands' conductivity masses, averaged over each edge's carriers at 300 K", "program": "The DFT code and BoltzTraP2 26.3.1", "known_error": "In our tests against HSE06 with spin–orbit coupling, r²SCAN's mean masses were 8% off for the electrons of 12 semiconductors and 13% off for the holes of nine, which were mostly too light."}, "notes": ["A carrier's mass is the harmonic mean over directions.", "The distance to the next band is the least at one k-point, among the states within 0.1 eV of the edge.", "Coordinates of k are in the reciprocal axes of the conventional cell.", "The remaining notes are on the crystal's structure and ground state.", "The gap in r²SCAN is typically 20 to 30% too narrow, by our tests."], "caution": "The crystal's structure or ground state is in some doubt; see the notes after the results.", "values": {"electron_mass_mₑ": 0.79, "electron_masses_by_direction_mₑ": {"along b": 0.6, "at 6° from a": 0.74, "at 6° from the normal to the ab plane": 1.3}, "electron_density_of_states_mass_mₑ": 1.9, "effective_density_of_conduction_states_at_300_K_per_cm3": 6.7e+19, "conduction_bottom_at": "near k = (0.54, 0.44, −0.43)", "distance_to_the_next_conduction_band_eV": 0.0, "hole_mass_mₑ": 0.4, "hole_masses_by_direction_mₑ": {"at 10° from [10−1]": 0.24, "at 10° from [101]": 0.45, "along b": 0.94}, "hole_density_of_states_mass_mₑ": 0.72, "effective_density_of_valence_states_at_300_K_per_cm3": 1.5e+19, "valence_top_at": "near k = (0.41, 0, −0.4)", "distance_to_the_next_valence_band_eV": 0.33}, "structure": {"cell": {"a": 6.046, "b": 5.83, "c": 5.977, "beta": 102.89}, "sites": [["Ir", "4e", 0.2326, 0.0165, 0.2446], ["P", "4e", 0.1374, 0.1208, 0.8589], ["Se", "4e", 0.3442, 0.6187, 0.1601]], "relaxed_in": "r²SCAN", "starting_structure": "a calculated one from the Alexandria database"}, "ground_state": {"method": "r²SCAN", "program": "dft", "energy_above_hull_meV_per_atom": 27, "magnetic_order": "none"}, "notes_on_the_results": {"notes": ["The remaining notes are on the crystal's structure and ground state.", "The crystal lies 27 meV per atom above another structure of this formula, one from our own calculations in space group Pca2_1."]}, "run_times": {"this_property": ["r²SCAN single point with band energies, 3 runs (12 atoms, 40 k-points): from 10 s (bands at 1 k-point) to 24 s (bands at 75 k-points) on 4 vCPUs (AMD EPYC), summing to 50 s.", "r²SCAN single point with band energies, 4 runs (12 atoms, 40 k-points): from 10 s (bands at 251 k-points) to 15 s (bands at 320 k-points) on 16 vCPUs (AMD EPYC), summing to 50 s.", "BoltzTraP2, band interpolation and Boltzmann transport (12 atoms, 4 bands, 619 irreducible k-points): 26 s on 4 vCPUs (AMD EPYC).", "Together these used 18 vCPU-minutes."]}}